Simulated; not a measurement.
{"step": "Rh(CH2CHCH2)3* → Rh(CH2CHCH2)2* + CH2CHCH2*", "covered_by": "CH2CHCH2*, 3 in the cell, or 1.9 a nm²", "face": "Rh(111)", "about": "Part of a network of reactions for the thermal atomic layer deposition of Rh on itself. The slab was cut from the crystal at rev-vdW-DF2's lattice (a = 3.811 Å), and is 6.6 Å thick, with its lowest 50% of atoms held. In rev-vdW-DF2's tests of this slab with Cl, CO and an adatom, a finer k-mesh than the energies' moved an energy of adsorption by up to 0.01 eV (0.6%), a wider cell (where the site was the same) by 0.04 eV (2.1%), and more held layers by 0.06 eV (3.0%), where the percentages are of those energies' mean size. The clean slab has no moment in rev-vdW-DF2, but r²SCAN+rVV10 has a magnetic state that is 3 meV an atom lower, which isn't used.", "method": "Plane-wave PAW DFT in our DFT code. rev-vdW-DF2 made the structures and vibrations, from starts that learned potentials proposed, and r²SCAN+rVV10, optB88-vdW and RPBE are single points on those structures. optB88-vdW is close kin to rev-vdW-DF2, so their agreement shows little. RPBE has no dispersion, so it binds large fragments too weakly, to the slab and to each other. A star marks what is adsorbed. Energies are electronic, with no zero-point energy unless they say so. PET-MAD ran with D3 dispersion. The slab is Rh100, with its lowest 50 atoms held, in a cell of 1.57 nm² by 27.5 Å, with a dipole correction. Its k-mesh is 2×2 shifted for structures and 3×3 for energies, which are extrapolated from a Gaussian smearing of 0.2 eV. Each energy had a search for lower electronic states. rev-vdW-DF2's also tested for a magnet, and the other methods have spin only where it found one. In a bond or a structure the slab's atoms are marked (s) and the layer's (l), and z is from the slab's highest atom under the layer alone. Atoms count as bonded within 1.22 times the sum of their covalent radii plus 0.1 Å, and hollows of different stacking aren't told apart. Wavenumbers are with the slab held still, so by the reduced mass the stretch of a bond to one of its atoms is too low, by up to about half where that atom is much the lighter. The layer is held still too, so the stretch of a heavy atom's bond to one of its light atoms can be several times too low. The layer's copies are spectators, and whatever the equation names is added to them. Every structure has that same count, which stay whole on the slab but are arranged anew, and its energy is taken against the layer alone, as its own search arranged it, which needn't be the lowest way. What is added can squeeze the spectators into the rest of a small cell, which can cost more than on a wide face at this coverage. Only a metal atom that is added, bare or in a complex, may bond to spectators, and not if one of its ligands is their like. Any other bond to one counts as another species, and so as another step. Whether such a layer would form, or last at a process's temperature, isn't tested here. Each reactant and product is at its lowest found, in a cell of its own with the whole layer. But Rh(CH2CHCH2)3* was sought by landing the free molecule, so a lower form may lie behind a barrier. A path may pass through such a form, and the values still count from the given one.", "the_layer_alone_in_rev-vdW-DF2": {"copies_by_their_bonds": {"C to 1 Rh (×3)": 3}}, "search": "The learned potential PET-MAD began 32 scans, tried tops in 64 further arrangements of the spectators, and refined the lowest. A further search put DFT's top on the clean face among the spectators. Another search began from a low pose of Rh(CH2CHCH2)3* that DFT had relaxed. DFT tried only the lowest few paths, and a lower one may exist. Moves between sites, of the spectators too, are taken to be faster than the step.", "known_errors": ["Against 15 barriers of small molecules on Ru, Rh, Ir and NiAl, derived from measurements (three are those of functionals that match molecular beams, one of them RPBE), the mean absolute error was 0.41 eV (46% of the mean size) in rev-vdW-DF2, 0.50 (55%) in r²SCAN+rVV10, 0.35 (39%) in optB88-vdW and 0.16 (18%) in RPBE. On average rev-vdW-DF2 put the 7 from the gas 0.56 eV (77%) too low, the 5 splittings on the surface 0.29 eV (31%) too low and the 3 recombinations 0.28 eV (22%) too high. In rev-vdW-DF2, 29 differences between them of over 0.2 eV (0.87 on average) were 58% off, and 86% had the right sign. So rev-vdW-DF2 missed our pass mark (0.2 eV and 25%, with differences under 50% off and 85% right in sign). RPBE met it. Trends between faces are barely tested. No measured case had a halogen, a precursor or a large ligand, or was on Mo or a silicide.", "In all 26 whole reactions that were checked against tabulated enthalpies (of metal halides, carbonyls and RuO₄), all four methods put the way from the gaseous precursor to the film too far uphill, by a mean 1.6 to 1.9 eV a molecule (47% to 57% of the mean size). Their spread doesn't show this error, and how it's shared among the steps is unknown.", "That check is of clean faces. Among spectators only two values were checked, water's binding among O on Ru and CO's barrier to burning among O on Rh (with 0.44 of a layer, against the measured 0.5), and the mean absolute error was 0.18 eV (20% of the mean size) in rev-vdW-DF2, 0.33 (37%) in r²SCAN+rVV10, 0.18 (21%) in optB88-vdW and 0.27 (30%) in RPBE. These are too few for a pass.", "A lower arrangement may exist. A fragment that is no step's reactant has seldom had such a start.", "Of 161 random states and tops on covered faces, a search twice as long from another seed found one lower by over 0.1 eV for 29 (18%), by 1.12 eV at most, and only a higher one for 25. It found one for 1 of the 2 that had none.", "In 14 random cases with no spin in the narrower cells, VASP's r²SCAN+rVV10 gave the saddles' heights over their two ends within 0.008 eV of this program's on average (1.0% of their mean size), and 0.04 eV at worst."], "outcome": "The top is a saddle that was converged on DFT's forces, with a negative curvature along its mode. DFT relaxations from its two sides gave the structures before and after it. Those could stop at 0.05 eV/Å, so either may be a shelf and no true minimum.", "top_above_the_reactants_eV": {"covered": {"rev-vdW-DF2": 0.26, "r²SCAN+rVV10": 0.25, "optB88-vdW": 0.25, "RPBE": 0.19, "range": "0.07 eV, 29% of their mean size (0.01 eV without RPBE)"}, "clean": {"rev-vdW-DF2": 0.0, "r²SCAN+rVV10": -0.05, "optB88-vdW": 0.02, "RPBE": -0.05}}, "top_above_the_free_molecule_eV": {"covered": {"rev-vdW-DF2": -2.21, "r²SCAN+rVV10": -2.74, "optB88-vdW": -2.25, "RPBE": 0.77, "range": "3.51 eV, 176% of their mean size (0.53 eV without RPBE)", "signs": "differ, but only by RPBE's"}, "clean": {"rev-vdW-DF2": -2.86, "r²SCAN+rVV10": -3.44, "optB88-vdW": -2.82, "RPBE": -0.27}}, "rise_of_the_top_from_the_clean_face_eV": {"rev-vdW-DF2": 0.65, "r²SCAN+rVV10": 0.7, "optB88-vdW": 0.57, "RPBE": 1.04, "range": "0.47 eV, 64% of their mean size (0.13 eV without RPBE)", "signs": "agree"}, "rates": {"about": "By transition-state theory, at kT/h over the highest in free energy of the top and the two sides, with no tunnelling, diffusion or count of equivalent paths. Where two fragments meet, a constant is per site, and is to be multiplied by both coverages. The adsorbate's atoms vibrate harmonically on a rigid slab, with imaginary modes and those under 50 cm⁻¹ raised to that, which understates the entropy of what is loosely bound. They leave out the layer's own vibrations and the entropy of its arrangements. The products apart have no energy here, so no rise to them is counted.", "°C": [200, 300, 400], "forward": {"rev-vdW-DF2_zero_point_change_to_the_top_eV": -0.02, "rev-vdW-DF2_prefactor_over_the_top_at_300_°C_per_s": "1.8e+13", "log10_rate_constant_per_s": {"rev-vdW-DF2": [10.6, 11.1, 11.5], "r²SCAN+rVV10": [10.8, 11.3, 11.6], "optB88-vdW": [10.7, 11.2, 11.6], "RPBE": [11.4, 11.8, 12.0], "range": [0.8, 0.7, 0.5], "range_without_RPBE": [0.2, 0.2, 0.1]}}, "from_the_gas": {"about": "Of an ideal gas that is trapped at every collision, and then either leaves or takes this step, on 15 sites a nm². It assumes a free way to where the path begins, which may be a ready hole in the layer, so the real chance may be orders of magnitude lower.", "collisions_per_site_and_s_at_10_Pa": [5400.0, 4900.0, 4500.0], "log10_chance_per_collision_if_the_way_in_is_free": {"rev-vdW-DF2": [0.0, 0.0, 0.0], "r²SCAN+rVV10": [0.0, 0.0, 0.0], "optB88-vdW": [0.0, 0.0, 0.0], "RPBE": [-13.9, -12.5, -11.5], "range": [13.9, 12.5, 11.5], "range_without_RPBE": [0.0, 0.0, 0.0]}}}, "in_rev-vdW-DF2": {"apart": {"Rh(CH2CHCH2)3*": "Rh to 3 Rh; C to 1 Rh (×4); H to 1 Rh"}, "along_the_path": {"before": {"eV_against_the_top_on_the_structures_mesh": -0.04, "parting_Rh1–C21_Å": 2.51, "bonded": "Rh to 3 Rh; C to 1 Rh (×4); C to 2 Rh; H to 1 Rh"}, "top": {"eV_against_the_top_on_the_structures_mesh": 0.0, "parting_Rh1–C21_Å": 2.78, "bonded": "Rh to 4 Rh; C to 1 Rh (×4); C to 2 Rh; H to 1 Rh"}, "after": {"eV_against_the_top_on_the_structures_mesh": -0.3, "parting_Rh1–C21_Å": 3.41, "bonded": "Rh to 3 Rh; C to 1 Rh (×4); C to 2 Rh; H to 1 Rh"}}, "at_the_top": {"bonds_to_the_slab_Å": {"Rh1–Rh(s)": [2.56, 2.6, 2.95, 3.01], "C7–Rh(s)": [2.12], "C10–Rh(s)": [2.11], "C18–Rh(s)": [2.09], "C21–Rh(s)": [2.27], "C23–Rh(s)": [2.2, 2.38], "H24–Rh(s)": [1.97]}, "own_bonds_Å": {"Rh1–C2": 2.17, "Rh1–C5": 2.26, "C2–C5": 1.41, "C5–C7": 1.48, "Rh1–C13": 2.17, "C10–C13": 1.47, "Rh1–C15": 2.15, "C13–C15": 1.42, "C18–C21": 1.46, "C21–C23": 1.43}, "bader_charge_e": -0.39, "bader_charges_e": {"Rh1": 0.27, "C2": -0.11, "C5": -0.06, "C7": -0.1, "C10": -0.1, "C13": -0.06, "C15": -0.11, "C18": -0.09, "C21": -0.09, "C23": -0.18}, "work_function_eV": {"the_layer_alone": 4.43, "with_it": 4.06}, "wavenumbers_cm-1": "36i 74 91 107 125 136 142 161 176 189 209 233 286 298 326 371 376 410 414 423 424 465 492 502 599 650 660 698 709 756 831 861 872 877 893 905 916 935 943 966 970 976 993 998 1009 1105 1145 1160 1163 1203 1211 1302 1348 1360 1384 1395 1396 1399 1454 1463 2578 2769 2873 2875 2934 2958 2979 2995 3002 3003 3018 3033 3070 3090 3094", "to_the_nearest_spectators_Å": ["H6–H(l) 1.89", "H8–H(l) 1.99", "H16–H(l) 2.39"], "structure_Å": "Rh1 0.00 0.00 1.98; C2 -1.17 0.57 3.72; H3 -1.84 -0.22 4.08; H4 -0.49 0.96 4.49; C5 -1.61 1.41 2.68; H6 -1.13 2.39 2.59; C7 -2.95 1.32 2.07; H8 -3.47 2.29 2.20; H9 -3.55 0.50 2.50; C10 2.80 1.19 2.11; H11 3.09 2.24 2.28; H12 3.69 0.53 2.14; C13 1.74 0.75 3.03; H14 1.37 1.51 3.72; C15 1.52 -0.61 3.36; H16 2.16 -1.38 2.90; H17 1.10 -0.88 4.34; C18 -0.74 -3.56 1.96; H19 0.24 -3.52 2.44; H20 -1.29 -4.48 2.22; C21 -1.51 -2.33 2.08; H22 -1.07 -1.56 2.74; C23 -2.91 -2.26 1.79; H24 -3.44 -3.27 1.77; H25 -3.55 -1.54 2.31; Rh(s) -1.90 -1.26 0.11; Rh(s) 0.81 -1.22 -0.17; Rh(s) -0.60 1.19 -0.20; Rh(s) 2.10 1.10 0.12; Rh(s) -3.23 1.13 -0.03; Rh(s) -0.55 -3.58 -0.12; Rh(s) -3.32 -3.54 -0.17; H(l) -0.36 4.09 2.30; H(l) -5.37 1.72 2.42; H(l) 2.86 -3.52 2.11"}}, "notes": ["Where a top lies below the reactants or the products, the barrier is only the rise to the higher of those.", "In RPBE the reactant lies above the free molecule at this structure, so barriers and rates from that state mean little there."], "doubts": ["The barrier to getting through the layer from the gas has no estimate here, and may be what limits this step.", "Some of these results are doubtful; see the notes after them."], "notes_on_the_results": {"doubts": ["On PET-MAD 8 of 64 starts of Rh(CH2CHCH2)3* on the clean face broke up, so it may split as it lands. Its state is only the lowest that stayed whole."]}, "run_times": ["a search for a fragment's layers with the learned potential PET-MAD (196 atoms): 5,579 s on 16 vCPUs (Intel Xeon).", "anneals by molecular dynamics, and relaxations with a learned potential, and not DFT (124 atoms): 100 s on one shared H100.", "relaxations with a learned potential, and not DFT (124 atoms): 2 s on one shared H100.", "rev-vdW-DF2 relaxation of a slab in our DFT code, 4 runs (124 atoms): 300 to 1,669 s each on 16 vCPUs (AMD EPYC, Intel Xeon).", "rev-vdW-DF2 single point on a slab in our DFT code, with a search for lower electronic states, 4 runs (124 to 149 atoms): 49 to 2,732 s each on 16 vCPUs (AMD EPYC, AMD EPYC 9755).", "a search for a fragment's poses with the learned potential PET-MAD (125 atoms): 641 s on 16 vCPUs (AMD EPYC).", "a search for a step's saddles with the learned potential PET-MAD, 4 runs (125 to 149 atoms): 2,019 to 5,164 s each on 16 vCPUs (AMD EPYC, AMD EPYC 9755, Intel Xeon).", "a search for a fragment's poses among spectators with the learned potential PET-MAD (149 atoms): 600 s on 16 vCPUs (Intel Xeon).", "rev-vdW-DF2 search for a saddle and its ends in our DFT code, with the learned potential PET-MAD choosing the steps, 2 runs (149 atoms): 5,580 to 33,399 s each on 16 vCPUs (AMD EPYC 9755, Intel Xeon).", "r²SCAN+rVV10 single point on a slab in our DFT code, with a search for lower electronic states, 2 runs (124 to 149 atoms): 1,207 to 1,335 s each on 16 vCPUs (AMD EPYC 9755, Intel Xeon).", "optB88-vdW single point on a slab in our DFT code, with a search for lower electronic states, 2 runs (124 to 149 atoms): 169 to 352 s each on 16 vCPUs (AMD EPYC, AMD EPYC 9755).", "RPBE single point on a slab in our DFT code, with a search for lower electronic states, 2 runs (124 to 149 atoms): 183 to 284 s each on 16 vCPUs (AMD EPYC 9755, Intel Xeon).", "rev-vdW-DF2 force constants of an adsorbate by finite differences in our DFT code, 5 runs (149 atoms): 2,714 to 3,161 s each on 16 vCPUs (AMD EPYC 9755)."]}